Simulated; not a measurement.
{"formula": "Na2BaNpCl8", "space_group": "P2/m", "property": "refractive index and optical absorption", "method": {"name": "r²SCAN+rVV10 by independent particles, moved to HSE06's gap, without excitons, local fields, phonons or spin–orbit coupling", "program": "dft", "known_error": "We have no test on magnets, and in our tests on 54 other crystals with direct gaps over 1.2 eV, it missed the refractive index measured below the gap by 3% on average."}, "notes": ["In a magnet one shift for all transitions is crude, and those within an ion's own shell, which colour many such crystals, are missing. With Np, spin–orbit coupling could lower the edge by anything from almost nothing to about 1.2 eV, and no value from this spectrum is corrected for that. If p, d or f levels of Np form a band edge, spin–orbit coupling mixes them, which can brighten a weak or forbidden transition, though not one that parity forbids, and can shrink the spread between polarisations. r²SCAN+rVV10 misplaces the f levels of Np, so the transitions from or to them are unreliable.", "Spin–orbit coupling, which is left out, splits a partly filled f shell, and may change the gap and this spectrum markedly.", "The onsets share the error of HSE06's gap. We have no test on such magnets, and in our tests on four magnetic dioxides of actinides HSE06 missed the measured gap by 0.3 eV on average.", "Coordinates of k are in the reciprocal axes of the conventional cell.", "The remaining notes are on the crystal's structure and ground state.", "A partly filled 5f shell has several states in r²SCAN, and a calculation can end in one that is up to 0.1 eV per atom above the lowest, with another gap and another ranking of the magnetic orders.", "The ground state's moments on neptunium are the spins alone, without the orbital moments that spin–orbit coupling brings. The real moments on neptunium, and their order, may be quite different, or they may vanish.", "r²SCAN puts the filled 5f levels of neptunium too high and the empty ones too low, so the real gap may be much wider than r²SCAN's, as it was by 1.5 to 2 eV in our tests of three dioxides.", "r²SCAN+rVV10 can choose the wrong magnetic order, or give one to a crystal that really has none."], "caution": "The crystal's structure or ground state is in some doubt; see the notes after the results.", "structure": {"cell": {"a": 6.171, "b": 8.912, "c": 6.475, "beta": 89.35}, "sites": [["Na", "2i", 0, 0.2387, 0], ["Ba", "1g", 0.5, 0, 0.5], ["Np", "1h", 0.5, 0.5, 0.5], ["Cl", "2m", 0.1082, 0, 0.7606], ["Cl", "2n", 0.1624, 0.5, 0.7441], ["Cl", "4o", 0.3487, 0.2868, 0.2628]], "relaxed_in": "r²SCAN+rVV10", "starting_structure": "a calculated one from the Alexandria database"}, "values": {"refractive_index_at_long_wavelengths": 1.71, "electronic_permittivity": 2.91, "refractive_index_at_589_nm": 1.74, "refractive_index_at_589_nm_by_polarisation": {"at 39° from c": 1.72, "along b": 1.74, "at 40° from a": 1.77}, "birefringence_at_long_wavelengths": 0.045, "birefringence_at_589_nm": 0.05, "abbe_number": null, "onset_of_direct_absorption_at_1_per_μm_eV": 3.56, "onset_above_band_gap_eV": 0.99, "onset_of_direct_absorption_at_10_per_μm_eV": 5.72, "direct_absorption_at_589_nm_per_μm": 0, "efficiency_of_an_ideal_solar_cell_0.5_μm_thick_by_direct_absorption_percent": 2.9}, "ground_state": {"method": "r²SCAN+rVV10", "program": "dft", "energy_above_hull_meV_per_atom": 77, "magnetic_order": "ferromagnetic", "kind_of_order_is_decided_in_this_method": false}, "notes_on_the_results": {"notes": ["Every transition is moved up by 1.17 eV, which makes the least direct gap 2.61 eV, as in HSE06. The band gap in HSE06 is 2.57 eV, and without phonons nothing is absorbed between the two.", "The transition across r²SCAN+rVV10's least direct gap, at the zone-boundary point k = (0, 0.5, 0), is forbidden or nearly so: its Kane energy 2|p|²/m is under 0.01 eV. No transition at that point up to 3.0 eV higher has a mean Kane energy of 1 eV.", "Direct absorption that is under 1 per μm, but can still matter in a thick piece, begins at the least direct gap of 2.61 eV.", "Some polarisation reaches 1 per μm at 3.22 eV, and at 3.96 eV all of them do, a spread of 0.74 eV. The first polarisation lies along a and the last at 16° from a, 17° apart. In between, the strongest absorption falls back to 1.1 per μm, at 3.33 eV.", "Up to 10 eV, the mean ε₂, smoothed by 0.1 eV, has peaks of 0.53 at 4.2 eV, 2.3 at 6.3 eV and 3.3 at 8.3 eV.", "The mean index rises by 0.0308 from 656 to 486 nm, for an Abbe number of 24.1, which doesn't count, since the crystal absorbs at or near those wavelengths.", "Sunlight (AM1.5G) offers 5.4 mA/cm² above the band gap of 2.57 eV, of which a film 500 nm thick on a mirror, with no reflection at its front, absorbs 1.4. With only the radiative loss of a perfect absorber with that gap, a film's efficiency would be 2.9%.", "The remaining notes are on the crystal's structure and ground state.", "The crystal's relaxation moved far from the starting structure.", "The magnetic order is undecided, since the lowest states are too close to rank with confidence."]}, "run_times": {"this_property": ["HSE06 single point with band energies, 2 runs (12 atoms, 24 k-points, bands at 5 k-points, spin-polarised): 4.1 min each on 16 vCPUs (Intel Xeon).", "PBEsol+U single point, 3 runs (12 atoms, 8 k-points, spin-polarised): 22 s to 2.4 min each on 4 vCPUs (Intel Xeon), summing to 3.9 min.", "PBEsol+U search for the lowest filling of the orbitals (12 atoms, 8 k-points, spin-polarised, light settings): 2.7 min on 4 vCPUs (Intel Xeon).", "r²SCAN+rVV10 single point with independent-particle optics, 2 runs (12 atoms, 160 k-points, spin-polarised): 2.0 min (1 k-point for the optics, 37 empty bands) and 18 min (80 empty bands, k·p interpolation between the k-points) on 16 vCPUs (Intel Xeon).", "Together these used 8.0 vCPU-hours."]}}